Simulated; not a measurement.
{"formula": "EuMnBi2", "space_group": "I4/mmm", "property": "orbital make-up of the electronic states", "method": {"name": "r²SCAN+rVV10, with Löwdin's projections of the states", "program": "our DFT code", "known_error": "In our tests on 61 crystals, our DFT code and VASP agreed within 0.05 eV on a centre and 1 point on a share nine times in ten, but another choice of orbitals often changes a share by 10 to 60% of itself, and typically moves a centre by 0.1 eV, or by 0.3 for an early metal's d and 0.7 for a metal's p."}, "notes": ["Our DFT code projects the states on free atoms' orbitals, made orthogonal by Löwdin's method, and our own script averages over energy, so counts and shares are approximate.", "A shell's centre is the mean energy of the middle 80% of its filled states, over all its element's atoms, and its marks are the means around their 10% and 90% points. Its count includes its share of the bonds, so a formally empty shell has one too.", "Energies are from the Fermi level, and states are counted down to −12 eV, or −17 for Eu 5d, Bi 6s and Bi 6p. A shell may have gaps between its marks, so its centre is a mean and needn't be a level. Weight in a distant band can pull a mark far out, and the centre too.", "Densities of states are of both spins, and are converged to about 5%, except beside narrow peaks and in dips. Those at the Fermi level are averaged over about 0.1 eV, so beside a steep edge they take in its tail.", "The rest of the states lies in shells that aren't named, such as most elements' outer s, or in no orbital, as between the atoms. Most metals' empty p shells aren't projected on, so their neighbours' counts and shares take in part of that weight.", "The d shell of Eu is wide enough to take in part of the neighbours' states, so its weight in the filled states and at the Fermi level can be too high.", "These states are calculated without spin–orbit coupling, which would split Bi 6p and Eu 4f.", "The remaining notes are on the crystal's structure and ground state.", "r²SCAN can make the volume of a compound of divalent Eu 5% too small.", "r²SCAN+rVV10 can give a metal moments that are too large, or that the real one lacks, and can choose the wrong order."], "caution": "Some of these results are doubtful; see the notes after them.", "values": {"filled_shells": {"Eu 5d": {"electrons_per_atom": 1.7, "centre_eV": null, "lower_mark_eV": null, "upper_mark_eV": -0.7}, "Eu 4f": {"electrons_per_atom": 6.9, "centre_eV": -0.21, "lower_mark_eV": -0.3, "upper_mark_eV": -0.1}, "Mn 3d": {"electrons_per_atom": 5.5, "centre_eV": -3.82, "lower_mark_eV": -4.5, "upper_mark_eV": -1.9}, "Bi 6s": {"electrons_per_atom": 1.7, "centre_eV": -11.02, "lower_mark_eV": -12.0, "upper_mark_eV": -7.4}, "Bi 6p": {"electrons_per_atom": 3.6, "centre_eV": -2.59, "lower_mark_eV": -4.8, "upper_mark_eV": -0.9}}, "states_at_the_fermi_level_per_eV_per_atom": 0.21, "shares_at_the_fermi_level_percent": {"Eu 4f": 81, "Bi 6p": 10, "Eu 5d": 4, "Mn 3d": 3, "Bi 6s": 1, "the rest": 1}, "states_at_the_fermi_level_per_eV_per_atom_of_its_element": {"Eu 5d": 0.034, "Eu 4f": 0.69, "Mn 3d": 0.026, "Bi 6s": 0.003, "Bi 6p": 0.042}}, "structure": {"cell": {"a": 4.522, "c": 22.105}, "sites": [["Eu", "4e", 0, 0, 0.1152], ["Mn", "4d", 0, 0.5, 0.25], ["Bi", "4c", 0, 0.5, 0], ["Bi", "4e", 0, 0, 0.3285]], "relaxed_in": "r²SCAN+rVV10", "starting_structure": "a calculated one from the Materials Project"}, "ground_state": {"method": "r²SCAN+rVV10", "program": "our DFT code", "energy_above_hull_meV_per_atom": 5, "magnetic_order": "antiferromagnetic", "kind_of_order_is_decided_in_this_method": false}, "notes_on_the_results": {"notes": ["Part of Eu 5d lies far down, among the s bands, which pull its lower mark down to −11.0 eV, and can pull its centre too, which comes out at −3.29 eV, so neither is given as a value.", "Averaged over about 0.1 eV, the curve that gives the ranges' means has 0.802 at its own Fermi level, so the figures at the Fermi level depend much on how the states are smeared and sampled.", "Within 1.5 eV of the Fermi level the density of states, per eV and atom and averaged over about 0.1 eV, is highest (7.39) at −0.20 eV. It stays above half of that from −0.33 to −0.08 eV. Within 1.5 eV of the Fermi level it is lowest (0.16) at +0.15 eV.", "The remaining notes are on the crystal's structure and ground state.", "The crystal lies 5 meV per atom above another structure of this formula, one built by analogy in space group P4/nmm.", "The magnetic order is undecided, since the lowest states are too close to rank with confidence.", "In its magnetic order, a distortion strains the crystal by up to 0.6% and shifts atoms by up to 0.02 Å, which is averaged out in the structure that is given.", "r²SCAN puts europium's filled 4f states too high, which often closes a gap. In that functional the crystal's electrons nearly fill whole bands, so the real one may well be a semiconductor.", "Spin–orbit coupling takes the ground state's density of states at the Fermi level from 0.21 to 0.15 per eV per atom."]}, "run_times": {"this_property": ["Our DFT code, r²SCAN+rVV10 single point with density of states (8 atoms, 8×8×8 k-mesh, 15×15×15 k-mesh for the density of states, spin-polarised): 4.3 min on 16 vCPUs (AMD EPYC)."]}}